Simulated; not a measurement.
{"step": "Al(iPr-amd)* → Al* + iPr-amd*", "abbreviations": {"iPr-amd": "N,N'-diisopropylacetamidinate, C8H17N2"}, "face": "Cu(111)", "about": "Part of a network of reactions for the thermal atomic layer deposition of Cu on itself. The slab was cut from the crystal at rev-vdW-DF2's lattice (a = 3.608 Å), and is 6.2 Å thick, with its lowest 50% of atoms held. In rev-vdW-DF2's tests of this slab with Cl, CO and an adatom, a finer k-mesh than the energies' moved an energy of adsorption by up to 0.02 eV (1.4%), a wider cell (where the site was the same) by 0.03 eV (2.2%), and more held layers by 0.04 eV (3.0%), where the percentages are of those energies' mean size.", "method": "Plane-wave PAW DFT in our DFT code. rev-vdW-DF2 made the structures and vibrations, from starts that learned potentials proposed, and r²SCAN+rVV10, optB88-vdW and RPBE are single points on those structures. optB88-vdW is close kin to rev-vdW-DF2, so their agreement shows little, and RPBE has no dispersion, so it binds large fragments too weakly. A star marks what is adsorbed. Each fragment is alone in its cell on a clean face, where a film that grows is crowded and rough. Energies are electronic, with no zero-point energy unless they say so. The slab is Cu100, with its lowest 50 atoms held, in a cell of 1.41 nm² by 25 Å, with a dipole correction. Its k-mesh is 2×2 shifted for structures and 3×3 shifted for energies, which are extrapolated from a Gaussian smearing of 0.2 eV. Each energy had a search for lower electronic states. rev-vdW-DF2's also tested for a magnet, and the other methods have spin only where it found one. Wavenumbers are with the slab held still, so by the reduced mass the stretch of a bond to one of its atoms is too low, by up to about half where that atom is much the lighter. Reactants and products are each at their lowest found, and apart, from runs that aren't among those timed here. Atoms count as bonded within 1.22 times the sum of their covalent radii plus 0.1 Å, and hollows of different stacking aren't told apart.", "search": "The learned potential PET-MAD began 32 scans, and refined the lowest, which it also tried at 24 other places. Another learned potential climbed from 32 copies of the lowest tops. DFT tried 3 of the lowest paths, and a lower one may exist. Moves between sites and conformers are taken to be faster than the step. One calculator jumped between all these structures, which is the likely cause of any warning on its trajectory's energy.", "known_errors": ["Against 15 barriers of small molecules on Ru, Rh, Ir and NiAl, derived from measurements (three are those of functionals that match molecular beams, one of them RPBE), the mean absolute error was 0.41 eV (46% of the mean size) in rev-vdW-DF2, 0.50 (55%) in r²SCAN+rVV10, 0.35 (39%) in optB88-vdW and 0.16 (18%) in RPBE. On average rev-vdW-DF2 put the 7 from the gas 0.56 eV (77%) too low, the 5 splittings on the surface 0.29 eV (31%) too low and the 3 recombinations 0.28 eV (22%) too high. In rev-vdW-DF2, 29 differences between them of over 0.2 eV (0.87 on average) were 58% off, and 86% had the right sign. So rev-vdW-DF2 missed our pass mark (0.2 eV and 25%, with differences under 50% off and 85% right in sign). RPBE met it. Trends between faces are barely tested. No measured case had a halogen, a precursor or a large ligand, or was on Mo or a silicide.", "In all 26 whole reactions that were checked against tabulated enthalpies (of metal halides, carbonyls and RuO₄), all four methods put the way from the gaseous precursor to the film too far uphill, by a mean 1.6 to 1.9 eV a molecule (47% to 57% of the mean size). Their spread doesn't show this error, and how it's shared among the steps is unknown.", "A random 162 steps were searched again on PET-MAD alone, about three times as hard and from another seed. In rev-vdW-DF2 its top was over 0.1 eV lower (about 14% of a typical barrier) in 24, and that much higher in 11. Only 10 of the lower ones were converged saddles that lead to the products, and those were at most 0.5 eV lower.", "As a test of the program alone, VASP made r²SCAN+rVV10 single points on the same structures for 1099 steps of smaller fragments without spin. Its barriers differed from our DFT code's by a mean 0.004 eV (0.6% of their mean size), and by at most 0.03."], "outcome": "The top is a saddle that was converged on DFT's forces, with a negative curvature along its mode. DFT relaxations from its two sides gave the structures before and after it. Those could stop at 0.05 eV/Å, so either may be a shelf and no true minimum.", "top_above_the_reactants_eV": {"rev-vdW-DF2": 1.91, "r²SCAN+rVV10": 1.93, "optB88-vdW": 1.92, "RPBE": 2.74, "range": "0.83 eV, 39% of their mean size (0.02 eV without RPBE)"}, "reaction_energy_eV": {"rev-vdW-DF2": 1.78, "r²SCAN+rVV10": 1.8, "optB88-vdW": 1.81, "RPBE": 2.51, "range": "0.73 eV, 37% of their mean size (0.03 eV without RPBE)", "signs": "agree"}, "rates": {"about": "By transition-state theory, at kT/h over the highest in free energy of the top and the two sides, with no tunnelling, diffusion or count of equivalent paths. Where two fragments meet, a constant is per site, and is to be multiplied by both coverages. The adsorbate's atoms vibrate harmonically on a rigid slab, with imaginary modes and those under 50 cm⁻¹ raised to that, which understates the entropy of what is loosely bound.", "°C": [200, 300, 400], "forward": {"rev-vdW-DF2_zero_point_change_to_the_top_eV": -0.03, "rev-vdW-DF2_prefactor_over_the_top_at_300_°C_per_s": "9.2e+10", "log10_rate_constant_per_s": {"rev-vdW-DF2": [-9.0, -5.5, -3.1], "r²SCAN+rVV10": [-9.3, -5.8, -3.3], "optB88-vdW": [-9.1, -5.6, -3.2], "RPBE": [-17.9, -12.8, -9.3], "range": [8.9, 7.3, 6.2], "range_without_RPBE": [0.3, 0.3, 0.2]}}, "backward": {"rev-vdW-DF2_zero_point_change_to_the_top_eV": -0.01, "rev-vdW-DF2_prefactor_over_the_top_at_300_°C_per_s": "1.3e+12", "log10_rate_constant_per_s": {"rev-vdW-DF2": [10.9, 11.1, 11.3], "r²SCAN+rVV10": [10.8, 11.0, 11.2], "optB88-vdW": [11.1, 11.3, 11.4], "RPBE": [9.8, 10.2, 10.5], "range": [1.3, 1.1, 0.9], "range_without_RPBE": [0.3, 0.3, 0.2]}}}, "in_rev-vdW-DF2": {"apart": {"Al(iPr-amd)*": "Al to 3 Cu", "Al*": "Al to 3 Cu", "iPr-amd*": "N to 1 Cu (×2)"}, "along_the_path": {"before": {"eV_against_the_top_on_the_structures_mesh": -1.91, "parting_Al1–N18_Å": 1.92, "bonded": "Al to 3 Cu"}, "top": {"eV_against_the_top_on_the_structures_mesh": 0.0, "parting_Al1–N18_Å": 3.69, "bonded": "Al to 4 Cu; N to 1 Cu (×2)"}, "after": {"eV_against_the_top_on_the_structures_mesh": -0.04, "parting_Al1–N18_Å": 4.35, "bonded": "Al to 3 Cu; N to 1 Cu (×2)"}}, "at_the_top": {"bonds_to_the_slab_Å": {"Al1–Cu(s)": [2.37, 2.4, 2.79, 2.85], "N7–Cu(s)": [1.98], "N18–Cu(s)": [2.02]}, "own_bonds_Å": {"C2–C6": 1.52, "C6–N7": 1.33, "N7–C8": 1.48, "C8–C10": 1.53, "C8–C14": 1.53, "C6–N18": 1.35, "N18–C19": 1.48, "C19–C21": 1.52, "C19–C25": 1.53}, "bader_charge_e": 0.26, "bader_charges_e": {"Al1": 0.74, "C2": 0.02, "C6": 1.0, "N7": -1.1, "C8": 0.33, "C10": 0.02, "C14": 0.02, "N18": -1.08, "C19": 0.35, "C21": 0.01, "C25": 0.01}, "work_function_eV": {"clean": 5.04, "with_it": 3.96}, "d_band_centre_of_the_bonded_atoms_when_clean_eV": -2.45, "largest_move_of_a_slab_atom_Å": 0.35, "wavenumbers_cm-1": "42i 41 51 62 74 85 104 141 144 150 158 165 178 207 228 237 239 279 290 328 335 385 415 433 459 493 501 578 676 768 805 859 876 894 902 926 927 988 1003 1026 1082 1105 1114 1122 1151 1162 1267 1277 1293 1321 1333 1342 1346 1348 1366 1368 1392 1407 1413 1414 1418 1427 1429 1444 1445 1466 1475 2669 2788 2848 2925 2932 2951 2955 2959 2978 2988 2991 3004 3006 3007 3015 3017 3149", "structure_Å": "Al1 0.00 0.00 1.89; C2 4.10 -0.11 4.41; H3 3.11 0.05 4.87; H4 4.78 0.66 4.80; H5 4.46 -1.07 4.74; C6 3.99 -0.02 2.89; N7 4.37 -1.06 2.14; C8 4.84 -2.34 2.72; H9 5.04 -2.96 1.81; C10 3.78 -3.15 3.46; H11 3.50 -2.74 4.44; H12 2.86 -3.20 2.85; H13 4.14 -4.18 3.61; C14 6.22 -2.27 3.40; H15 6.91 -1.69 2.77; H16 6.62 -3.29 3.49; H17 6.20 -1.82 4.40; N18 3.50 1.10 2.34; C19 3.35 2.27 3.23; H20 3.19 1.92 4.25; C21 2.13 3.13 2.92; H22 1.20 2.53 2.88; H23 2.01 3.90 3.70; H24 2.23 3.67 1.96; C25 4.62 3.12 3.24; H26 5.51 2.51 3.46; H27 4.55 3.94 3.97; H28 4.79 3.58 2.24; Cu(s) -0.70 -1.14 -0.06; Cu(s) -1.88 1.13 0.08; Cu(s) 1.82 -1.06 0.06; Cu(s) 0.65 1.21 -0.07; Cu(s) 4.43 -1.03 0.17; Cu(s) 3.20 1.21 0.34"}}, "notes": ["Whatever has over nine atoms other than H is in a wider cell than the rest. Each energy is taken against its own cell's clean slab."], "run_times": ["a search for a fragment's poses with the learned potential PET-MAD (128 atoms): 1,325 s on 16 vCPUs (Intel Xeon).", "a search for a step's saddles with the learned potential PET-MAD (128 atoms): 2,336 s on 16 vCPUs (Intel Xeon).", "rev-vdW-DF2 search for a saddle and its ends in our DFT code, with the learned potential PET-MAD choosing the steps, 2 runs (128 atoms): 1,465 to 9,716 s each on 16 vCPUs (AMD EPYC, Intel Xeon).", "rev-vdW-DF2 relaxation of a slab in our DFT code (100 atoms): 52 s on 16 vCPUs (AMD EPYC).", "rev-vdW-DF2 single point on a slab in our DFT code, with a search for lower electronic states, 3 runs (100 to 128 atoms): 39 to 812 s each on 16 vCPUs (AMD EPYC, Intel Xeon).", "r²SCAN+rVV10 single point on a slab in our DFT code, with a search for lower electronic states, 2 runs (100 to 128 atoms): 264 to 719 s each on 16 vCPUs (AMD EPYC, Intel Xeon).", "optB88-vdW single point on a slab in our DFT code, with a search for lower electronic states, 2 runs (100 to 128 atoms): 194 to 616 s each on 16 vCPUs (Intel Xeon).", "RPBE single point on a slab in our DFT code, with a search for lower electronic states, 2 runs (100 to 128 atoms): 118 to 132 s each on 16 vCPUs (AMD EPYC, Intel Xeon).", "searches for saddles and their ends with a learned potential, and not DFT (128 atoms): 13 s on one shared H100.", "rev-vdW-DF2 force constants of an adsorbate by finite differences in our DFT code, 5 runs (128 atoms): 1,140 to 5,816 s each on 16 vCPUs (AMD EPYC, Intel Xeon)."]}